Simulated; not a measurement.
{"material": "amorphous SiO₂/largely crystalline HfO₂ with an oxide layer of 75% Sm and 25% Rb", "family": "dipole layers between amorphous silica and largely crystalline hafnia", "design": {"dopant": "Rb", "codopant": "Sm", "share": 75}, "added_cations_1e14_per_cm2": {"Rb": 1.81, "Sm": 5.44}, "method": "Learned potentials made this structure. NEP89 quenched the two films, and PET-MAD relaxed them, and then, with every mass set to 25 u, melted the middle of the stack at 5000 K, held it at 3200 K for 4.5 ps, cooled it to 1400 K in 9 ps and then to 100 K, and relaxed it. r²SCAN in our DFT code at 500 eV (PAW, Γ point, dipole correction) then relaxed it for up to 12 steps, towards 0.12 eV/Å. Atoms tagged 0 stayed where the potentials put them, and those tagged 2 moved as one body. The undoped stacks' and crystalline oxides' values were calculated beforehand in our DFT code, with the same PAW files. A threshold shift is the vacuum step of a blank, which is the same stack with a layer of HfO₂, less this stack's. The learned potential is poor for open 4f shells, so it melted Y in place of Sm, and only the DFT relaxation tells the two apart. There Sm is trivalent, with its 4f electrons held in the core, so their levels are left out of the gap.", "check_against_measurements": "This method missed its check: for six elements, differences between mean shifts were 0.32 V off, where 0.25 was allowed and predicting no change gives 0.44. That supports a large change's direction, and not its size. The other quantities are unchecked. No measured shift was compared for Rb. No measured shift was compared for Sm.", "limits": "There is no silicon channel, gate metal or fixed charge, and the layer was put at the interface by hand. The potentials have no explicit long-range electrostatics. PET-MAD's energies favour large dipoles more than r²SCAN's do, so it probably exaggerates differences between layers. The slab's free faces can set its gap. The melt's height is fixed by an assumed volume for each oxide, which the added thickness mostly repeats.", "note": "This is one small glass. Its step scatters from glass to glass by 0.6 to 1.2 V, depending on the layer, so only the mean of many is a prediction. A state's shares are as our DFT code divides it among the atoms, and another division would give other shares.", "caution": "Some of these results are doubtful; see the notes after them.", "zero_of_the_shifts": "The blank only adds HfO₂ to HfO₂, which should shift nothing, yet its vacuum step lies 0.26 ± 0.05 V from that of the stack with no layer, for an unknown cause. So the zero of these shifts is unsure by about that much, and those from the blank were mostly more negative than the measured ones.", "threshold_shift_of_all_cells_V": {"mean": -0.799, "standard_error": 0.088, "cells": 126, "mean_from_the_stack_with_no_layer": -0.53}, "r2SCAN": {"vacuum_step_hafnia_less_silica_eV": -0.056, "slab_gap_eV": 3.814, "highest_filled_state_shares": {"O": 0.95, "Si": 0.0, "Hf": 0.02, "Sm": 0.03, "Rb": 0.0}, "lowest_empty_state_shares": {"O": 0.62, "Si": 0.37, "Hf": 0.0, "Sm": 0.0, "Rb": 0.0}, "threshold_shift_V": -1.21, "largest_force_left_eV_per_angstrom": 0.115, "dopants": {"Rb": {"effective_coordination_number": 8.46, "oxygen_bond_angstrom": 3.077, "share_of_its_oxygens_on_Si": 0.61, "share_of_its_oxygens_on_Hf": 0.44}, "Sm": {"effective_coordination_number": 5.27, "oxygen_bond_angstrom": 2.336, "share_of_its_oxygens_on_Si": 0.29, "share_of_its_oxygens_on_Hf": 0.67}}, "Si_O_Si_bridges": 45, "oxygens_on_one_Si": 6, "O_O_bonds": 0}, "structure_from_the_learned_potentials": {"cell_angstrom": [10.5, 10.5, 29.0], "elements": "O O Si O O O O O O Si Si O Si Si Si O O O Si O O O Si O O O Si Si O O Si O O O Si O Si O O Si O O O O O Si O Si O Si Si O O Si Si Si O O O O O Si O O O O Si Si O O O O Hf O O Hf Hf O O Hf O O O Hf O O O O O O O O O Hf O O O Hf Hf O O Hf O Hf O O Hf O Hf O Hf O O O Hf O Hf Hf O O O O O Hf Hf O Hf Hf Hf Hf O O O O O O Hf O O O O Hf O O O Sm Rb Sm O Sm O O Rb O Sm O O Sm O Sm O O", "tags": "011110111000001011111011111000010110111000100010011000110110111011010101211221211111222112112222112221111222212121111222221121121111112211222222111111111111111111", "positions_angstrom": [[4.499, 5.243, 7.868], [2.003, 2.675, 9.561], [5.703, 5.812, 12.085], [6.13, 7.417, 12.368], [2.546, 9.183, 11.883], [5.368, 9.921, 7.698], [8.327, 4.864, 16.734], [8.958, 10.379, 9.99], [0.277, 5.566, 9.904], [0.792, 3.009, 8.518], [7.914, 2.068, 6.244], [8.447, 5.785, 8.377], [2.76, 0.124, 5.504], [0.438, 2.083, 5.733], [9.397, 6.292, 9.536], [2.792, 8.955, 5.09], [1.278, 6.697, 11.982], [9.723, 7.864, 9.254], [0.153, 8.964, 15.435], [8.476, 6.122, 10.844], [9.771, 8.535, 11.77], [0.823, 3.657, 5.349], [3.592, 8.945, 10.709], [6.375, 0.936, 9.71], [7.406, 8.408, 10.316], [9.463, 4.001, 12.018], [1.951, 2.635, 11.185], [3.788, 9.513, 7.891], [1.086, 4.467, 7.799], [6.609, 2.054, 5.239], [2.963, 7.455, 5.921], [4.121, 7.529, 9.943], [4.731, 3.863, 5.614], [8.229, 1.991, 11.252], [4.283, 5.958, 9.433], [4.02, 1.155, 5.085], [1.562, 5.543, 10.879], [0.599, 8.183, 14.034], [5.006, 9.485, 11.305], [8.201, 5.135, 6.92], [9.337, 1.757, 5.491], [6.716, 5.608, 6.351], [0.489, 1.891, 11.567], [8.079, 3.522, 6.948], [2.84, 0.066, 7.123], [6.01, 0.874, 8.113], [5.474, 5.467, 10.467], [5.057, 2.26, 5.771], [9.622, 5.495, 6.15], [9.662, 2.719, 11.056], [7.658, 0.604, 10.668], [3.342, 8.028, 7.398], [1.396, 0.926, 5.043], [5.08, 5.308, 6.338], [0.026, 7.448, 12.735], [8.589, 5.337, 12.241], [7.493, 1.018, 7.434], [3.092, 1.979, 12.058], [4.46, 5.346, 12.949], [1.676, 6.366, 5.938], [2.819, 5.453, 9.895], [6.414, 8.795, 11.544], [9.936, 3.015, 9.47], [4.261, 6.503, 5.54], [3.288, 9.828, 9.393], [9.422, 6.329, 13.221], [0.707, 5.04, 6.287], [9.008, 8.799, 10.352], [0.707, 1.94, 7.315], [1.739, 4.176, 11.761], [5.08, 1.998, 7.384], [7.217, 10.209, 11.995], [9.115, 4.723, 22.418], [5.612, 9.995, 20.38], [9.218, 10.072, 20.363], [3.863, 2.136, 23.523], [7.363, 2.137, 23.525], [6.179, 6.608, 16.628], [5.612, 6.085, 23.898], [3.956, 0.571, 19.754], [2.257, 2.032, 20.013], [5.693, 9.936, 16.232], [8.824, 7.585, 19.443], [7.468, 9.183, 19.752], [0.359, 8.859, 22.142], [9.116, 3.281, 23.947], [3.863, 8.858, 22.139], [2.331, 4.867, 20.312], [1.154, 8.358, 16.565], [3.867, 6.137, 21.939], [2.184, 5.512, 15.406], [5.479, 7.626, 19.364], [7.358, 8.857, 22.14], [9.108, 9.971, 22.425], [7.361, 6.139, 21.939], [9.109, 0.837, 23.897], [2.163, 9.99, 20.259], [10.395, 6.517, 19.906], [5.611, 9.975, 22.428], [7.368, 3.608, 22.131], [2.112, 3.278, 23.941], [0.458, 1.01, 19.867], [6.541, 1.985, 16.127], [1.942, 5.537, 17.275], [7.292, 8.805, 17.821], [0.364, 6.139, 21.938], [5.616, 4.725, 22.416], [5.612, 0.84, 23.904], [0.36, 7.382, 23.528], [9.44, 2.287, 19.693], [3.862, 7.383, 23.528], [3.947, 1.928, 18.057], [9.107, 8.527, 23.952], [5.145, 4.866, 20.278], [9.414, 3.818, 18.097], [3.394, 7.312, 17.633], [5.314, 8.243, 17.408], [0.362, 2.135, 23.522], [2.111, 6.083, 23.894], [3.866, 3.607, 22.129], [2.112, 0.836, 23.895], [0.359, 0.888, 21.938], [0.88, 0.166, 18.082], [7.307, 2.149, 19.994], [7.358, 7.382, 23.529], [1.025, 3.708, 17.56], [2.05, 8.923, 18.298], [2.111, 9.97, 22.423], [4.636, 1.249, 16.265], [3.933, 6.404, 19.741], [0.404, 0.009, 15.047], [3.756, 4.871, 18.129], [9.379, 2.1, 16.945], [5.266, 2.2, 20.189], [3.869, 0.888, 21.94], [2.111, 8.526, 23.95], [3.687, 3.474, 19.63], [9.411, 4.833, 20.128], [7.359, 0.888, 21.941], [0.364, 3.608, 22.127], [5.608, 8.53, 23.957], [2.115, 4.722, 22.416], [9.112, 6.085, 23.896], [5.614, 3.283, 23.942], [1.805, 7.348, 19.565], [6.19, 4.222, 16.793], [3.574, 7.815, 14.311], [7.832, 0.347, 16.703], [4.419, 3.21, 15.464], [8.441, 7.022, 17.136], [7.054, 4.993, 12.633], [9.112, 8.75, 15.864], [5.885, 2.248, 12.991], [10.484, 6.012, 17.919], [2.946, 4.01, 14.08], [3.337, 0.459, 14.993], [1.493, 2.465, 14.408], [0.932, 1.786, 16.368], [7.35, 0.591, 18.818], [1.938, 0.512, 13.404], [7.276, 3.506, 18.611], [3.839, 9.804, 18.137]]}, "structure_after_r2SCAN": {"cell_angstrom": [10.5, 10.5, 29.0], "elements": "O O Si O O O O O O Si Si O Si Si Si O O O Si O O O Si O O O Si Si O O Si O O O Si O Si O O Si O O O O O Si O Si O Si Si O O Si Si Si O O O O O Si O O O O Si Si O O O O Hf O O Hf Hf O O Hf O O O Hf O O O O O O O O O Hf O O O Hf Hf O O Hf O Hf O O Hf O Hf O Hf O O O Hf O Hf Hf O O O O O Hf Hf O Hf Hf Hf Hf O O O O O O Hf O O O O Hf O O O Sm Rb Sm O Sm O O Rb O Sm O O Sm O Sm O O", "tags": "011110111000001011111011111000010110111000100010011000110110111011010101211221211111222112112222112221111222212121111222221121121111112211222222111111111111111111", "positions_angstrom": [[4.499, 5.243, 7.868], [2.01, 2.605, 9.51], [5.721, 5.726, 12.072], [6.14, 7.329, 12.347], [2.509, 8.964, 11.788], [5.368, 9.921, 7.698], [8.223, 4.49, 16.567], [8.933, 10.309, 9.974], [0.298, 5.506, 9.874], [0.792, 3.009, 8.518], [7.914, 2.068, 6.244], [8.447, 5.785, 8.377], [2.76, 0.124, 5.504], [0.438, 2.083, 5.733], [9.418, 6.242, 9.538], [2.792, 8.955, 5.09], [1.269, 6.546, 11.99], [9.738, 7.812, 9.246], [-0.001, 8.763, 15.344], [8.512, 6.056, 10.849], [9.77, 8.45, 11.746], [0.823, 3.657, 5.349], [3.611, 8.848, 10.666], [6.36, 0.9, 9.71], [7.393, 8.33, 10.294], [9.48, 3.924, 12.002], [1.936, 2.48, 11.131], [3.788, 9.513, 7.891], [1.086, 4.467, 7.799], [6.609, 2.054, 5.239], [2.963, 7.455, 5.921], [4.192, 7.487, 9.864], [4.731, 3.863, 5.614], [8.216, 1.929, 11.223], [4.316, 5.908, 9.435], [4.02, 1.155, 5.085], [1.572, 5.435, 10.858], [0.67, 8.164, 13.924], [4.994, 9.404, 11.319], [8.201, 5.135, 6.92], [9.337, 1.757, 5.491], [6.716, 5.608, 6.351], [0.448, 1.767, 11.459], [8.079, 3.522, 6.948], [2.84, 0.066, 7.123], [6.01, 0.874, 8.113], [5.506, 5.398, 10.448], [5.057, 2.26, 5.771], [9.622, 5.495, 6.15], [9.645, 2.655, 11.021], [7.641, 0.536, 10.662], [3.342, 8.028, 7.398], [1.396, 0.926, 5.043], [5.08, 5.308, 6.338], [0.035, 7.353, 12.697], [8.608, 5.257, 12.242], [7.493, 1.018, 7.434], [3.048, 1.772, 11.982], [4.464, 5.245, 12.9], [1.676, 6.366, 5.938], [2.854, 5.417, 9.91], [6.407, 8.712, 11.534], [9.926, 3.007, 9.445], [4.261, 6.503, 5.54], [3.306, 9.798, 9.395], [9.436, 6.252, 13.227], [0.707, 5.04, 6.287], [8.994, 8.73, 10.336], [0.707, 1.94, 7.315], [1.721, 4.031, 11.675], [5.08, 1.998, 7.384], [7.215, 10.126, 11.982], [9.103, 4.391, 22.272], [5.594, 9.694, 20.227], [9.209, 9.78, 20.204], [3.851, 1.804, 23.378], [7.351, 1.805, 23.38], [6.065, 6.313, 16.45], [5.6, 5.753, 23.753], [3.948, 0.278, 19.629], [2.246, 1.68, 19.876], [5.547, 9.552, 15.917], [8.748, 7.306, 19.305], [7.43, 8.914, 19.567], [0.347, 8.528, 21.996], [9.104, 2.949, 23.802], [3.851, 8.527, 21.993], [2.312, 4.55, 20.195], [0.898, 8.105, 16.521], [3.855, 5.805, 21.794], [2.03, 5.334, 15.387], [5.414, 7.337, 19.192], [7.346, 8.526, 21.995], [9.096, 9.64, 22.279], [7.349, 5.807, 21.794], [9.097, 0.505, 23.752], [2.182, 9.605, 20.098], [10.292, 6.223, 19.788], [5.599, 9.643, 22.282], [7.356, 3.277, 21.986], [2.1, 2.946, 23.796], [0.389, 0.71, 19.741], [6.418, 1.648, 15.938], [1.845, 5.352, 17.27], [7.215, 8.554, 17.636], [0.352, 5.807, 21.793], [5.604, 4.393, 22.271], [5.6, 0.508, 23.759], [0.348, 7.05, 23.382], [9.414, 2.003, 19.594], [3.85, 7.051, 23.382], [3.961, 1.701, 17.929], [9.095, 8.195, 23.807], [5.139, 4.556, 20.118], [9.348, 3.545, 17.984], [3.335, 7.124, 17.357], [5.254, 7.953, 17.209], [0.35, 1.804, 23.376], [2.099, 5.751, 23.749], [3.854, 3.275, 21.984], [2.1, 0.504, 23.749], [0.347, 0.556, 21.793], [0.842, -0.135, 17.981], [7.282, 1.828, 19.885], [7.346, 7.051, 23.383], [1.033, 3.486, 17.546], [2.033, 8.662, 18.146], [2.099, 9.638, 22.277], [4.535, 0.844, 16.18], [3.944, 6.091, 19.649], [0.082, -0.154, 15.06], [3.707, 4.648, 18.029], [9.403, 1.856, 16.868], [5.242, 1.897, 20.07], [3.857, 0.556, 21.795], [2.099, 8.194, 23.805], [3.639, 3.168, 19.501], [9.339, 4.546, 20.045], [7.347, 0.557, 21.796], [0.352, 3.276, 21.982], [5.596, 8.198, 23.811], [2.103, 4.39, 22.271], [9.1, 5.753, 23.751], [5.602, 2.951, 23.797], [1.729, 6.934, 19.239], [6.014, 3.905, 16.763], [3.52, 7.626, 14.278], [7.912, 0.098, 16.451], [4.221, 2.791, 15.343], [8.382, 6.702, 16.931], [7.072, 4.911, 12.614], [8.947, 8.398, 15.519], [5.836, 2.142, 12.99], [10.326, 5.656, 17.825], [2.827, 3.838, 14.001], [2.961, 0.191, 15.118], [1.302, 2.267, 14.204], [1.08, 1.576, 16.319], [7.342, 0.314, 18.651], [1.697, 0.234, 13.313], [7.264, 3.214, 18.539], [3.816, 9.61, 17.931]]}, "notes_on_the_results": {"known_limit": "Where our DFT code holds a lanthanide's 4f shell in the core, it uses pslibrary's PAW files with an added f projector. That projector was set by agreement with VASP, so a repeat in VASP isn't wholly independent. "}, "run_times": ["melt and quench of 2 cells with the learned potential PET-MAD, 64 runs (162 atoms): 2,104 to 6,999 s each on 4 vCPUs (AMD EPYC, Intel Xeon).", "r²SCAN relaxation in our DFT code, 127 runs (162 atoms): 196 to 1,359 s each on 16 vCPUs (AMD EPYC, Intel Xeon).", "HSE06 single point in our DFT code, 4 runs (162 atoms): 490 to 1,117 s each on 16 vCPUs (AMD EPYC, Intel Xeon)."]}